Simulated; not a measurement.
{"material": "GaN with B on 16.7% of the cation sites, as a (0001) film at -2% biaxial strain", "series": ["GaN with 8 X on cation sites, in a cell of 48 formula units, as a film at -2% strain: the element X changes", "Wurtzites with 8 B on cation sites, in a cell of 48 formula units, as a film at -2% strain: the host changes", "GaN with n B on cation sites, in a cell of 48 formula units, as a film at -2% strain: the number n changes", "GaN with 8 B on cation sites, in a cell of 48 formula units, as a film: the strain changes"], "method": "Plane-wave PAW DFT in our DFT code, with static nuclei, in a neutral periodic cell of 48 formula units, Ga40B8N48. Structures were searched with the learned potential PET-MAD, which also proposed the steps, and relaxed on r²SCAN+rVV10's forces at the k-point (¼, ¼, ¼). Values in r²SCAN, PBEsol and LDA are each relaxed again in that functional, on its own lattice, and HSE06's are single points on the r²SCAN+rVV10 structures. Energies, gaps and charges are taken on four k-points that include Γ, after a search for lower electronic states, which also tries spin in the main method, and in the others if the gap is narrow. A gap is between the last filled and the first empty level there, a defect's included. The smooth cutoff is centred at 570 eV, or 510 eV in HSE06. The film is a bulk cell with no surfaces, whose plane is held at this strain from the same composition's stress-free wurtzite phase (positive is tensile). Its height is free. The cations are in one fixed quasi-random arrangement. Coordinations are Hoppe's effective ones, with their weighted bond lengths. The dopants' and vacancies' sites aren't searched again in the reversed state, so it can differ in energy. Uniform reversal is a climbing elastic band on which the columns of atoms along c are held in step. The atoms are otherwise free. A barrier is its top over the starting state. That top wasn't tested for a second unstable direction, so a lower way may lie beside it. The polarisation is half the charge that a reversal moves along c, by Berry phases. Those phases, and the images' and the reversed state's energies, are at (¼, ¼, ¼). The steepest slope is the field along c at which the band's own path would run downhill throughout. Nothing is relaxed in a field, so it only estimates the intrinsic coercive field. Real films switch by nuclei and moving walls, at lower fields. The free path holds no atoms, and its barrier depends on the cell's size. It was searched with PET-MAD, on which its way between the saddles rests. The other methods have only the saddle that is highest in the main one.", "known_errors": ["The checks against measurements give mean differences, for r²SCAN+rVV10 unless another method is named. Our marks were set beforehand. A value's is in brackets, and changes between compositions or stresses have to be within 50% of their size, with 80% going the right way.", "The polarisation, against the remanent one of AlScN, AlBN, AlYN, AlGdN, GaScN and ZnMgO films: 7% off on 15 values (mark 10%); the changes are 37% off; 6 of 6 go the right way. This met our marks.", "The steepest slope of a uniform reversal's energy against its polarisation, in stress-free cells, against alloy films' coercive fields: 4.0 times as large on 9 values (mark 50%). This missed our marks. In clamped AlScN it's 6 times. Films switch by nuclei and moving walls.", "That slope's relative changes, against those of coercive fields: the changes are 39% off; 12 of 14 go the right way. This met our marks.", "Barriers have no measured values. Other dopants weren't checked, nor the effects of vacancies.", "VASP's r²SCAN+rVV10 differs by 1% on 6 barriers (of 228 meV per formula unit on average).", "In undoped crystals, on 24 barriers (of 409 meV per formula unit on average), the differences from the RPA are 3% for r²SCAN+rVV10, 4% for r²SCAN, 8% for PBEsol, 4% for LDA and 2% for HSE06.", "The free path is searched twice, the second time harder, and the lower sound one is kept. ", "Our DFT code warns that the Berry phases' mesh is coarse, but 2×2×4 k-points changed 7 polarisations by 0.2% at most.", "Another quasi-random arrangement of the dopants changed 12 uniform barriers by 4% on average, and 19 meV per formula unit at most."], "starting_state": {"r²SCAN+rVV10": {"a_A": 3.009, "c_A": 5.091, "c_over_a": 1.692, "mean_u": 0.3742, "least_and_most_buckling_of_a_column_A": [0.27, 0.87], "volume_per_cation_site_A3": 19.96, "by_element": {"Ga": {"coordination": 4.0, "bond_A": 1.915, "bader_charge_e": 1.67}, "B": {"coordination": 3.8, "bond_A": 1.605, "bader_charge_e": 2.24}, "N": {"coordination": 3.3, "bond_A": 1.808, "bader_charge_e": -1.76}}, "mean_stress_in_the_plane_GPa": -10.8}, "gap_eV": {"r²SCAN+rVV10": 2.84, "HSE06": 3.74}}, "uniform_reversal": {"by the layered hexagonal structure": {"motion": "Each buckled layer flattens, and buckles the other way.", "barrier_meV_per_formula_unit": {"r²SCAN+rVV10": 458.0, "r²SCAN": 426.4, "PBEsol": 448.2, "LDA": 483.4, "HSE06": 429.4}, "polarisation_uC_per_cm2": {"r²SCAN+rVV10": 149.4, "r²SCAN": 148.3, "PBEsol": 149.9, "LDA": 153.1}, "steepest_slope_as_a_field_there_and_back_MV_per_cm": {"r²SCAN+rVV10": [45.1, 42.8], "r²SCAN": [43.1, 40.7], "PBEsol": [45.4, 43.2], "LDA": [49.3, 47.6]}, "reversed_state's_energy_meV_per_formula_unit": {"r²SCAN+rVV10": 5.1, "r²SCAN": 5.3, "PBEsol": 4.7, "LDA": 4.1}, "r²SCAN+rVV10": {"anions'_mean_travel_against_the_cations_A": 1.284, "effective_charge_of_an_anion_over_that_travel_e": -2.9, "images": {"charge_switched_uC_per_cm2": [0.0, 1.8, 8.0, 18.1, 30.0, 42.4, 54.7, 67.0, 79.3, 91.8, 105.1, 119.4, 134.6, 152.0, 164.8, 179.1, 193.0, 205.5, 217.4, 229.4, 241.4, 253.6, 266.0, 278.1, 288.6, 296.1, 298.8], "energy_meV_per_formula_unit": [0.0, 8.8, 42.8, 99.2, 163.8, 226.4, 281.5, 329.1, 368.6, 400.3, 425.7, 444.5, 455.4, 459.1, 457.1, 448.4, 430.9, 405.9, 373.8, 333.6, 286.6, 232.7, 173.2, 111.3, 55.5, 16.7, 5.1], "largest_force_left_eV_per_A": 0.07}}, "top": {"r²SCAN+rVV10": {"a_A": 3.009, "c_A": 5.71, "c_over_a": 1.898, "mean_u": 0.5026, "least_and_most_buckling_of_a_column_A": [-0.07, -0.01], "volume_per_cation_site_A3": 22.38, "by_element": {"Ga": {"coordination": 3.2, "bond_A": 1.847, "bader_charge_e": 1.67}, "B": {"coordination": 3.0, "bond_A": 1.469, "bader_charge_e": 2.29}, "N": {"coordination": 2.5, "bond_A": 1.697, "bader_charge_e": -1.77}}, "mean_stress_in_the_plane_GPa": -14.5}, "gap_eV": {"r²SCAN+rVV10": 2.46, "HSE06": 3.35}}}}, "lowest_free_path_found": {"search": "PET-MAD relaxed 10 paths, towards 1 reversed state. The one that was kept, by its r²SCAN+rVV10 top, began as the route by the layered hexagonal structure, taken by single columns. It has 25 high summits in PET-MAD, of which r²SCAN+rVV10 refined 1.", "barrier_meV_per_formula_unit": {"r²SCAN+rVV10": 117.6, "r²SCAN": 109.3, "PBEsol": 114.1, "LDA": 123.7, "HSE06": 106.9}, "r²SCAN+rVV10": {"barrier_eV_per_cell": 5.64, "barrier_over_the_lowest_uniform_one": 0.26, "columns_at_the_top": {"under a fifth of the way": 10, "on their way": 2, "over four fifths of the way": 12}}, "top": {"r²SCAN+rVV10": {"a_A": 3.009, "c_A": 5.246, "c_over_a": 1.744, "mean_u": 0.5201, "least_and_most_buckling_of_a_column_A": [-0.85, 0.81], "volume_per_cation_site_A3": 20.57, "by_element": {"Ga": {"coordination": 3.9, "bond_A": 1.909, "bader_charge_e": 1.67}, "B": {"coordination": 3.6, "bond_A": 1.578, "bader_charge_e": 2.25}, "N": {"coordination": 3.2, "bond_A": 1.79, "bader_charge_e": -1.77}}, "mean_stress_in_the_plane_GPa": -11.4}, "gap_eV": {"r²SCAN+rVV10": 2.83, "HSE06": 3.77}}}, "changes": {"from": "GaN with B on 16.7% of the cation sites, as a (0001) film at 0% biaxial strain", "the barrier to uniform reversal by the layered hexagonal structure, in meV per formula unit": {"r²SCAN+rVV10": 42.0, "r²SCAN": 29.4, "PBEsol": 38.2, "LDA": 46.4, "HSE06": 27.4, "methods_agree_on_the_sign": "yes"}, "the barrier on the lowest free path found, in meV per formula unit": {"r²SCAN+rVV10": 6.0, "r²SCAN": 5.1, "PBEsol": 5.8, "LDA": 6.5, "HSE06": 4.9, "methods_agree_on_the_sign": "yes"}, "the polarisation that reverses by the layered hexagonal structure, in μC/cm²": {"r²SCAN+rVV10": 7.3, "r²SCAN": 7.0, "PBEsol": 7.7, "LDA": 7.5, "methods_agree_on_the_sign": "yes"}}, "r²SCAN+rVV10_structure_at_the_top_by_the_layered_hexagonal_structure": {"cell_A": [[9.027, 0.0, 0.0], [0.0, 10.423, 0.0], [0.0, 0.0, 11.419]], "fractional_positions": {"Ga": "0.9860 0.9988 0.9886; 0.1611 0.2533 0.0114; 0.9790 0.1798 0.2190; 0.1616 0.4271 0.2065; 0.0093 0.9994 0.4310; 0.1734 0.2467 0.4525; 0.0196 0.1649 0.7132; 0.1906 0.4310 0.7330; 0.9875 0.4987 0.9788; 0.1713 0.7380 0.0149; 0.9784 0.6635 0.2191; 0.1678 0.9113 0.1944; 0.0001 0.4981 0.4327; 0.1795 0.7459 0.4208; 0.0273 0.6700 0.7041; 0.1876 0.9070 0.7399; 0.3474 0.9933 0.9823; 0.5236 0.2415 0.0081; 0.3356 0.1593 0.1903; 0.5043 0.4340 0.2381; 0.4710 0.2503 0.4485; 0.3456 0.1850 0.7791; 0.3498 0.5014 0.9922; 0.5130 0.7538 0.9420; 0.5034 0.8936 0.2249; 0.4727 0.7448 0.5009; 0.4994 0.9187 0.7245; 0.8327 0.2345 0.9282; 0.6645 0.1769 0.2591; 0.6445 0.9983 0.4804; 0.8358 0.2539 0.4860; 0.6464 0.1827 0.6718; 0.8410 0.4192 0.6823; 0.6674 0.4890 0.9304; 0.8343 0.7565 0.9420; 0.8150 0.9063 0.2445; 0.6407 0.4994 0.4987; 0.8308 0.7455 0.4780; 0.6693 0.6646 0.7073; 0.8432 0.9255 0.6733", "B": "0.3234 0.9932 0.4695; 0.4998 0.4301 0.7193; 0.3472 0.6591 0.2144; 0.3244 0.4980 0.4497; 0.3524 0.6616 0.7294; 0.6714 0.9966 0.9586; 0.8190 0.4292 0.2260; 0.6588 0.6545 0.2198", "N": "0.9910 0.9934 0.2327; 0.1647 0.2497 0.1967; 0.9943 0.1757 0.4198; 0.1888 0.4218 0.4344; 0.0272 0.9951 0.6891; 0.1657 0.2634 0.7693; 0.9843 0.1691 0.0148; 0.1664 0.4289 0.0079; 0.9678 0.4855 0.2331; 0.1963 0.7320 0.2141; 0.9925 0.6751 0.4082; 0.1904 0.9213 0.4438; 0.0207 0.5014 0.6806; 0.2126 0.7324 0.7234; 0.9839 0.6690 0.0173; 0.1602 0.9125 0.9925; 0.3469 0.9873 0.1725; 0.4865 0.2568 0.2453; 0.3230 0.1337 0.4860; 0.4661 0.4289 0.4425; 0.3439 0.0084 0.7818; 0.4892 0.2900 0.7132; 0.3399 0.1725 0.9856; 0.5226 0.4144 0.0160; 0.3328 0.5242 0.2114; 0.5020 0.7145 0.2249; 0.3204 0.6333 0.4727; 0.4595 0.9192 0.4757; 0.3697 0.5177 0.7428; 0.4829 0.7426 0.7199; 0.3454 0.6720 0.9748; 0.5378 0.9234 0.9752; 0.6529 0.0030 0.2717; 0.8135 0.2892 0.2279; 0.6523 0.1788 0.4808; 0.8302 0.4293 0.5011; 0.6589 0.0037 0.6696; 0.8406 0.2404 0.6885; 0.6673 0.1360 0.9524; 0.8423 0.4071 0.9098; 0.6866 0.5152 0.2320; 0.7864 0.7384 0.2094; 0.6570 0.6744 0.5226; 0.8336 0.9210 0.4773; 0.6449 0.4856 0.6985; 0.8512 0.7530 0.7129; 0.6746 0.6591 0.9072; 0.8113 0.9302 0.9425"}}, "run_times": ["one route's r²SCAN+rVV10 relaxations and elastic bands in our DFT code, with starts and steps from PET-MAD (96 atoms): 5,176 s on 8 vCPUs (Intel Xeon).", "a search for paths with PET-MAD, and its r²SCAN+rVV10 saddles in our DFT code, 2 runs (96 atoms): 2,039 to 5,260 s each on 16 vCPUs (AMD EPYC, Intel Xeon 6975P-C).", "r²SCAN+rVV10 single points in our DFT code, with a search for lower electronic states and Bader charges (96 atoms): 144 s on 16 vCPUs (AMD EPYC).", "the phases, bands and saddle relaxed again in r²SCAN, in our DFT code, with steps from PET-MAD (96 atoms): 878 s on 8 vCPUs (AMD EPYC).", "r²SCAN single points in our DFT code, with a search for lower electronic states (96 atoms): 92 s on 16 vCPUs (AMD EPYC).", "the phases, bands and saddle relaxed again in PBEsol, in our DFT code, with steps from PET-MAD (96 atoms): 694 s on 8 vCPUs (AMD EPYC).", "PBEsol single points in our DFT code, with a search for lower electronic states (96 atoms): 67 s on 16 vCPUs (AMD EPYC).", "the phases, bands and saddle relaxed again in LDA, in our DFT code, with steps from PET-MAD (96 atoms): 1,887 s on 8 vCPUs (Intel Xeon).", "LDA single points in our DFT code, with a search for lower electronic states (96 atoms): 48 s on 16 vCPUs (AMD EPYC).", "HSE06 single points in our DFT code, with a search for lower electronic states (96 atoms): 1,628 s on 16 vCPUs (Intel Xeon).", "r²SCAN+rVV10 single points in our DFT code, with a search for lower electronic states and Berry phases (96 atoms): 285 s on 16 vCPUs (Intel Xeon 6975P-C).", "r²SCAN single points in our DFT code, with a search for lower electronic states and Berry phases (96 atoms): 375 s on 16 vCPUs (AMD EPYC 9755).", "PBEsol single points in our DFT code, with a search for lower electronic states and Berry phases (96 atoms): 577 s on 16 vCPUs (Intel Xeon).", "LDA single points in our DFT code, with a search for lower electronic states and Berry phases (96 atoms): 114 s on 16 vCPUs (AMD EPYC)."]}